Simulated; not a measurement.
{"formula": "MnTeO3", "space_group": "Pnma", "property": "magnetic ground state among collinear orders", "method": {"name": "r²SCAN+U (U = 1.7 eV on Mn)", "program": "dft", "known_error": "On oxides and halides with a U in our tests, it told rightly whether a magnet has a net moment or is an antiferromagnet in 158 of 184, missed measured ordered moments by 0.3 μB on average, and gave an order to 10 of 11 that really have none. Its competing phases and elements may have used one too. Put on one zero, their energies agreed within 0.13 meV per atom in nine of ten, but about one magnetic run in fifty ended in another state."}, "notes": ["The moments are spins alone, and a site's is that within a sphere whose radius is about 0.4 of its atom's shortest bond.", "The values with spin–orbit coupling rest on a further run, with no atom moved and the spins started along c. All the others leave it out.", "In our tests on oxides of divalent Mn or Ni, the gap in r²SCAN with a U was mostly too narrow, by up to 1.8 eV."], "caution": "Some of these results are doubtful; see the notes after them.", "values": {"magnetic_order": "antiferromagnetic", "kind_of_order_is_decided_in_this_method": true, "net_moment_μB_per_formula_unit": 0.0, "site_moments_μB": {"Mn": [4.26, -4.26]}, "with_spin_orbit": {"sizes_of_spin_moments_μB": {"Mn": 4.26}}, "without_it_on_the_same_k_points": {"sizes_of_spin_moments_μB": {"Mn": 4.26}}, "list_of_orders": [{"order": "the ground state's order (spins opposed in all of the Mn–Mn pairs at 3.90 Å, all at 4.12 Å and none at 5.46 Å)", "energy_meV_per_magnetic_atom": -17.7}, {"order": "spins opposed in half of the Mn–Mn pairs at 3.90 Å, all at 4.12 Å and none at 5.46 Å", "energy_meV_per_magnetic_atom": -14.9}, {"order": "spins opposed in all of the Mn–Mn pairs at 3.90 Å, half at 4.12 Å and none at 5.46 Å", "energy_meV_per_magnetic_atom": -12.4}, {"order": "spins opposed in none of the Mn–Mn pairs at 3.90 Å, all at 4.12 Å and none at 5.46 Å", "energy_meV_per_magnetic_atom": -11.9}, {"order": "parallel spins", "energy_meV_per_magnetic_atom": 0}]}, "structure": {"cell": {"a": 6.166, "b": 7.805, "c": 5.461}, "sites": [["Mn", "4a", 0, 0, 0], ["Te", "4c", 0.0051, 0.25, 0.4862], ["O", "4c", 0.4387, 0.25, 0.6748], ["O", "8d", 0.1793, 0.5711, 0.634]], "relaxed_in": "r²SCAN+U (U = 1.7 eV on Mn)", "starting_structure": "a calculated one from the Materials Cloud three-dimensional crystals database, as copied in the data set Massive Atomic Diversity"}, "ground_state": {"method": "r²SCAN+U", "program": "dft", "energy_above_hull_meV_per_atom": 38}, "notes_on_the_results": {"notes": ["By their coarse meshes of k-points, the list's energies can be several meV off.", "Learned potentials relaxed some other structures of this formula and put them higher, and DFT didn't calculate them, so one may still be lower.", "Spins are opposed in all of the Mn–Mn pairs at 3.90 Å and in all at 4.12 Å. The spins form alternating (110) layers, 2.4 Å apart.", "This is the lowest state found from 17 collinear starts. The list's distances and energies, per Mn, are from rougher runs with fewer k-points, on the structure relaxed from parallel spins. With the full k-points, and relaxed only where that promised a gain, this state lies 17.7 meV per Mn below parallel spins. Relaxing this order promised next to no gain, so its structure is the one to which the parallel start relaxed. The list leaves out further states, from −11.8 up."]}}